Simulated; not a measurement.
{"formula": "CuBr", "space_group": "F-43m", "property": "relaxed structure and ground state", "method": {"name": "RPBE", "program": "dft", "in_general": "The crystal is relaxed with density functional theory in a plane-wave PAW code, using RPBE, a GGA functional, with spin. DFT starts from a learned potential's guess (PET-MAD or PET-OMat) where that lies near the starting structure, and from the starting structure too where the guess goes far. A few collinear magnetic orders are tried wherever a moment survives, and the relaxation keeps the starting symmetry unless such an order lowers it. All this is at 0 K, for perfectly ordered crystals, without zero-point energy, spin–orbit coupling, a Hubbard U or long-range dispersion forces."}, "structure": {"cell": {"a": 5.841}, "sites": [["Cu", "4a", 0, 0, 0], ["Br", "4c", 0.25, 0.25, 0.25]], "relaxed_in": "RPBE", "starting_structure": "a measured one from the Crystallography Open Database", "before_relaxation": {"space_group": "F-43m", "cell": {"a": 5.695}, "sites": [["Cu", "4a", 0, 0, 0], ["Br", "4c", 0.25, 0.25, 0.25]]}}, "values": {"volume_Å3_per_atom": 24.91, "density_g_per_cm3": 4.78, "formation_energy_eV_per_atom": -0.227, "band_gap_eV": 0.49, "least_direct_gap_eV": 0.49, "magnetic_order": "none"}, "measured": ["Measured at an unlisted temperature: a = 5.695 Å (Hull and Keen, Physical Review B, 1994; COD 9013929). The relaxed volume is 7.9% larger."], "notes_on_the_results": {"notes": ["Relaxed CuBr: space group F-43m, 2 atoms in the primitive cell, 24.91 Å³ per atom, 4.78 g/cm³", "Neighbours: Cu has 4 Br at 2.53 Å [CuBr₄ tetrahedron]. Br has 4 Cu at 2.53 Å.", "Formation energy: −0.227 eV per atom, from fcc Cu (space group Fm-3m) and solid Br₂ (space group Cmce).", "Magnetism: no moments. No lower state came from starting with parallel or opposed spins.", "Band gap (RPBE): 0.49 eV, direct, at Γ."]}, "run_times": {"this_calculation": ["RPBE single point, 5 runs: from 1 s (2 atoms, 6×6×6 k-mesh, light settings) to 2 s (2 atoms, 9×9×9 k-mesh) on 4 vCPUs, summing to 9 s.", "RPBE relaxation (2 atoms, 432 k-points, 6 steps): 5 s on 4 vCPUs (Intel Xeon).", "RPBE single point with band energies, 2 runs (2 atoms, 432 k-points): 1 s (bands at 2 k-points) and 3 s (bands at 96 k-points) on 4 vCPUs (Intel Xeon).", "Together these used 72 vCPU-seconds."]}}